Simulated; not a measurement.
{"formula": "LiBS2O8", "space_group": "Pc", "property": "elastic stiffness", "method": {"name": "r²SCAN, from the stresses under strains of about 1% with the atoms relaxed, at 0 K", "program": "dft", "known_error": "In our tests of r²SCAN on semiconductors and insulators without moments, the bulk modulus was typically 6% from the measured one (167 crystals), and the shear modulus 4%, mostly too high (57)."}, "notes": ["The constants are the independent ones, in Voigt's notation, with x along a and y in the plane of a and b.", "The first three moduli are a polycrystal's, as Hill's means of Reuss's and Voigt's bounds, and they give the sound speeds and the Debye temperature. The hydrostatic bulk modulus is a single crystal's, in the limit of zero pressure. The minimum conductivity is Cahill's estimate of what vibrations alone would carry in the same solid fully disordered, at high temperature, and isn't the crystal's.", "An elastically stable crystal can still have unstable vibrations.", "The remaining notes are on the crystal's structure and ground state.", "The gap in r²SCAN is typically 20 to 30% too narrow, by our tests."], "values": {"bulk_modulus_GPa": 33.9, "shear_modulus_GPa": 19.5, "young_modulus_GPa": 49.1, "poisson_ratio": 0.26, "elastically_stable": true, "elastic_constants_GPa": {"C11": 65.0, "C12": 8.9, "C13": 21.0, "C22": 46.9, "C23": 31.9, "C33": 93.3, "C44": 20.5, "C55": 17.1, "C66": 16.7, "C15": 1.1, "C25": -2.4, "C35": -7.3, "C46": 0.3}, "density_g_per_cm3": 2.28, "hydrostatic_bulk_modulus_GPa": 31.2, "bulk_modulus_bounds_GPa": [31.2, 36.5], "shear_modulus_bounds_GPa": [18.6, 20.4], "universal_anisotropy_index": 0.66, "bulk_over_shear_modulus": 1.74, "young_moduli_along_x_y_z_GPa": [59.7, 35.9, 65.9], "linear_compressibilities_along_x_y_z_per_TPa": [12.2, 17.7, 2.12], "longitudinal_sound_speed_km_per_s": 5.12, "transverse_sound_speed_km_per_s": 2.92, "mean_sound_speed_km_per_s": 3.25, "debye_temperature_K": 414, "minimum_lattice_thermal_conductivity_W_per_m_K": 1.1}, "structure": {"cell": {"a": 7.663, "b": 9.401, "c": 8.484, "beta": 92.72}, "sites": [["Li", "2a", 0, 0.1244, 0], ["Li", "2a", 0.4849, 0.3319, 0.8343], ["B", "2a", 0.4963, 0.1469, 0.3625], ["B", "2a", 0.9812, 0.3981, 0.4844], ["S", "2a", 0.3356, 0.3768, 0.4791], ["S", "2a", 0.4091, 0.0576, 0.0633], ["S", "2a", 0.8484, 0.1612, 0.345], ["S", "2a", 0.8825, 0.3887, 0.787], ["O", "2a", 0.1537, 0.4283, 0.4249], ["O", "2a", 0.2267, 0.0334, 0.0269], ["O", "2a", 0.337, 0.3234, 0.6378], ["O", "2a", 0.3569, 0.2535, 0.3618], ["O", "2a", 0.447, 0.0417, 0.241], ["O", "2a", 0.4553, 0.4888, 0.4472], ["O", "2a", 0.4813, 0.1877, 0.0062], ["O", "2a", 0.5162, 0.0706, 0.5121], ["O", "2a", 0.6611, 0.2197, 0.3347], ["O", "2a", 0.7122, 0.3375, 0.738], ["O", "2a", 0.8501, 0.0149, 0.3923], ["O", "2a", 0.8539, 0.4764, 0.3837], ["O", "2a", 0.9271, 0.1965, 0.2002], ["O", "2a", 0.9371, 0.2459, 0.4815], ["O", "2a", 0.9779, 0.4489, 0.647], ["O", "2a", 0.9967, 0.2917, 0.8718]], "relaxed_in": "r²SCAN", "starting_structure": "a calculated one from the Materials Project"}, "ground_state": {"method": "r²SCAN", "program": "dft", "energy_above_hull_meV_per_atom": 0, "magnetic_order": "none"}, "run_times": {"this_property": ["r²SCAN relaxation in a fixed cell for the elastic constants, 9 runs (48 atoms, 36 k-points): from 24 s (1 step) to 2.1 min (7 steps) on 16 vCPUs (AMD EPYC), summing to 12 min."]}}